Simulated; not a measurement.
{"formula": "YInWO6", "space_group": "P4_2nm", "property": "orbital make-up of the electronic states", "method": {"name": "r²SCAN, with Löwdin's projections of the states", "program": "our DFT code", "known_error": "In our tests on 61 crystals, our DFT code and VASP agreed within 0.05 eV on a centre and 1 point on a share nine times in ten, but another choice of orbitals often changes a share by 10 to 60% of itself, and typically moves a centre by 0.1 eV, or by 0.3 for an early metal's d and 0.7 for a metal's p."}, "notes": ["Our DFT code projects the states on free atoms' orbitals, made orthogonal by Löwdin's method, and our own script averages over energy, so counts and shares are approximate.", "A shell's centre is the mean energy of the middle 80% of its filled states, over all its element's atoms, and its marks are the means around their 10% and 90% points. Its count includes its share of the bonds, so a formally empty shell has one too.", "What a shell has below the lowest energy that is counted, as in the 2s bands of N, O and F, is left out, so its count can be short.", "Energies are from the valence-band top, and states are counted down to −12 eV, or −17 for In 5s. A shell may have gaps between its marks, so its centre is a mean and needn't be a level. Weight in a distant band can pull a mark far out, and the centre too.", "The shares of the highest filled and the lowest empty state are means over any states that are degenerate with them. Those within 0.3 eV can differ, since a flatter band nearby can outweigh that state.", "The rest of the states lies in shells that aren't named, such as most elements' outer s, or in no orbital, as between the atoms. Most metals' empty p shells aren't projected on, so their neighbours' counts and shares take in part of that weight.", "The d shell of Y is wide enough to take in part of the neighbours' states, so its weight in the filled states can be too high.", "These states are calculated without spin–orbit coupling, which would split In 5p and W 5d.", "The remaining notes are on the crystal's structure and ground state.", "The gap in r²SCAN is typically 20 to 30% too narrow, by our tests."], "values": {"filled_shells": {"Y 4d": {"electrons_per_atom": 1.1, "centre_eV": -2.98, "lower_mark_eV": -5.3, "upper_mark_eV": -1.1}, "In 5s": {"electrons_per_atom": 0.5, "centre_eV": -5.34, "lower_mark_eV": -6.2, "upper_mark_eV": -2.7}, "In 5p": {"electrons_per_atom": 0.7, "centre_eV": -3.66, "lower_mark_eV": -5.3, "upper_mark_eV": -1.6}, "W 5d": {"electrons_per_atom": 3.0, "centre_eV": -4.37, "lower_mark_eV": -5.6, "upper_mark_eV": -2.9}, "O 2p": {"electrons_per_atom": 4.9, "centre_eV": -2.38, "lower_mark_eV": -5.0, "upper_mark_eV": -0.7}}, "shares_within_0.3_eV_of_the_valence_band_top_percent": {"O 2p": 98, "the rest": 1}, "shares_within_0.3_eV_of_the_conduction_band_bottom_percent": {"W 5d": 59, "O 2p": 22, "In 5s": 12, "Y 4d": 2, "In 5p": 1, "the rest": 3}, "shares_of_the_highest_filled_state_percent": {"O 2p": 100}, "shares_of_the_lowest_empty_state_percent": {"W 5d": 58, "O 2p": 19, "In 5s": 16, "Y 4d": 2, "the rest": 5}}, "structure": {"cell": {"a": 4.895, "c": 9.72}, "sites": [["Y", "2a", 0, 0, 0], ["In", "2a", 0, 0, 0.3306], ["W", "2a", 0, 0, 0.6669], ["O", "4c", 0.1806, 0.1806, 0.514], ["O", "4c", 0.1905, 0.1905, 0.8077], ["O", "4c", 0.2213, 0.2213, 0.1706]], "relaxed_in": "r²SCAN", "starting_structure": "a calculated one from the Alexandria database"}, "ground_state": {"method": "r²SCAN", "program": "our DFT code", "energy_above_hull_meV_per_atom": 68, "magnetic_order": "none"}, "run_times": {"this_property": ["Our DFT code, r²SCAN single point with density of states (18 atoms, 75 k-points, 864-point k-mesh for the density of states): 27 s on 16 vCPUs (AMD EPYC)."]}}